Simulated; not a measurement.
{"formula": "AgPS", "space_group": "Pnma", "property": "surface energy and band edges", "of": {"face": "(0 1 1)", "termination": "Ag, with P at 0.11 Å beneath it as cut"}, "method": {"name": "r²SCAN on a slab, with HSE06 for the band edges that are marked so", "program": "dft", "known_error": "In our tests on ten faces, ionisation energies were on average 0.4 eV off in HSE06 and 0.8 in r²SCAN, and up to 1.1 and 1.7 too low (MgO), and seven faces' affinities 0.3 and 0.4 eV off on average, and up to 0.9 and 1.2; the surface energy is untested."}, "notes": ["The band edges given are the crystal's own.", "Broken P–P bonds may be left dangling, and a face that rebonds can have a far lower energy and other band edges.", "The surface stress is rough: in our test on one face of a metal, it went from 0.8 to 1.9 N/m with the mesh and the thickness.", "The cut breaks 4.9 Ag–S (2.61 Å) and 2.4 P–P (2.31 Å) bonds per nm², for the two new faces together.", "The slab is bare and stoichiometric. A learned potential (PET-OMat) chose its cut and starting positions, from which r²SCAN relaxed it, with its middle held. A reconstruction may have been missed.", "The remaining notes are on the crystal's structure and ground state.", "r²SCAN puts Cu's and Ag's filled d levels too high, so such a compound's gap is typically 0.6 to 1.1 eV too narrow, and can close."], "caution": "Some of these results are doubtful; see the notes after them.", "values": {"surface_energy_J_per_m2": 0.39, "ionisation_energy_eV": 5.17, "electron_affinity_eV": 4.81, "ionisation_energy_hse06_eV": 5.46, "electron_affinity_hse06_eV": 4.57, "work_function_eV": 5.33, "gap_at_face_eV": 0.0, "tensile_surface_stress_averaged_over_directions_N_per_m": 0.9, "outer_atoms_move_out_from_slab_middle_A": {"Ag": -0.56}}, "structure": {"cell": {"a": 11.992, "b": 3.541, "c": 5.878}, "sites": [["Ag", "4c", 0.1468, 0.25, 0.0913], ["P", "4c", 0.0013, 0.25, 0.3739], ["S", "4c", 0.3428, 0.25, 0.2666]], "relaxed_in": "r²SCAN", "starting_structure": "a calculated one from the Alexandria database", "slab": {"atoms": 72, "thickness_A": 18.2, "surface_cell": {"a": 6.86, "b": 11.99, "gamma": 90.0}}}, "ground_state": {"method": "r²SCAN", "program": "dft", "energy_above_hull_meV_per_atom": 35, "magnetic_order": "none"}, "notes_on_the_results": {"notes": ["Those differ slightly, which adds to the error of any difference between the runs, and can by itself fail a check.", "The face has states of its own at the Fermi level. Moments or a larger reconstruction could open a gap and lower the energy.", "In the slab's middle the Fermi level lies 0.2 eV under the crystal's gap. In a thick crystal, charge would pass between the face and the inside and bend the bands, so the ionisation energy and the affinity may be too low by about as much.", "HSE06 was run on a mesh that is coarse for a slab with no gap, so its band edges are less sure."]}, "run_times": {"this_property": ["The learned potential PET-OMat, first guess at the structure, which DFT may not use (12 atoms): 10 s on 4 vCPUs (AMD EPYC).", "The learned potential PET-OMat, screening and relaxations of candidate slabs, 3 runs (at most 128 atoms): from 58 s (1 face) to 5.2 min (12 faces) on 16 vCPUs, summing to 7.5 min.", "r²SCAN relaxation in a fixed cell (12 atoms, 28 k-points, cell with vacuum, 6 steps): 35 s on 4 vCPUs (AMD EPYC).", "r²SCAN relaxation in a fixed cell, 7 runs (cell with vacuum): from 22 s (24 atoms, 28 k-points, 5 steps) to 2.6 min (72 atoms, 24 k-points, 6 steps) on 16 vCPUs (AMD EPYC), summing to 7.6 min.", "r²SCAN single point, 4 runs: from 9 s (12 atoms, 15 k-points, cell with vacuum) to 52 s (24 atoms, 40 k-points, cell with vacuum) on 4 vCPUs (AMD EPYC), summing to 95 s.", "r²SCAN single point, 8 runs: from 12 s (36 atoms, 8 k-points, cell with vacuum) to 69 s (72 atoms, 40 k-points, cell with vacuum) on 16 vCPUs (AMD EPYC), summing to 4.6 min.", "r²SCAN single point with band energies (24 atoms, 40 k-points, bands at 37 k-points, cell with vacuum): 28 s on 16 vCPUs (AMD EPYC).", "r²SCAN single point with band energies, 2 runs (12 atoms, bands at 1 k-point): 9 s (64 k-points) and 11 s (120 k-points) on 4 vCPUs (AMD EPYC).", "HSE06 single point with band energies (12 atoms, 64 k-points, bands at 1 k-point): 17 s on 16 vCPUs (AMD EPYC).", "HSE06 single point (12 atoms, 64 k-points): 48 s on 16 vCPUs (Intel Xeon).", "HSE06 single point, 3 runs (cell with vacuum): from 21 s (12 atoms, 15 k-points) to 3.0 min (48 atoms, 6 k-points) on 16 vCPUs (AMD EPYC), summing to 5.1 min.", "Together these used 7.2 vCPU-hours.", "These runs were for 3 cuts of its faces together."]}}